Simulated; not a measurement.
{"formula": "YPtSn4", "space_group": "Cmcm", "property": "Bader charges", "method": {"name": "r²SCAN, with Bader's analysis of the density", "program": "our DFT code", "known_error": "In our tests on over 100 crystals, our DFT code's and VASP's mean charges of an element differed by 0.01 e in the median, and by about 0.3 e at most, in perchlorates, where our DFT code's match a calculation with all the electrons."}, "notes": ["Sites are numbered by element in the order of the structure's list, and are given only where an element's atoms differ by 0.05 e or more.", "A Bader charge is not an oxidation state: in a salt it's usually smaller, and in an alloy it also counts how the atoms share the space.", "Our own script averages the atoms' charges, and gives any maximum of the density on a bond between two like atoms of a non-metal or metalloid to those atoms.", "Electrons between the atoms, as in an electride, count as an atom's unless the density has a maximum there.", "The values leave out spin–orbit coupling.", "The remaining notes are on the crystal's structure and ground state.", "r²SCAN puts grey tin, the reference for Sn, about 0.1 eV per atom too far below white tin, the metal (against the real difference in Mehl et al., arXiv:2010.07168). So a metal's formation energy can be about 0.1 eV too high for each Sn atom, as our fit to measured intermetallics also finds, with a wide scatter. That changes its energy above the hull only where elemental Sn is a competing phase."], "values": {"mean_charges_e": {"Y": 1.6, "Pt": -1.26, "Sn": -0.08}, "charges_of_unlike_sites_e": {"Sn1": -0.59, "Sn2": -0.23, "Sn3": 0.24}, "mean_basin_volumes_Å3": {"Y": 18.0, "Pt": 24.9, "Sn": 26.3}}, "structure": {"cell": {"a": 4.341, "b": 21.301, "c": 6.409}, "sites": [["Y", "4c", 0, 0.4096, 0.25], ["Pt", "4c", 0, 0.6948, 0.25], ["Sn", "4a", 0, 0, 0], ["Sn", "4c", 0, 0.5698, 0.25], ["Sn", "8f", 0, 0.1925, 0.5127]], "relaxed_in": "r²SCAN", "starting_structure": "a calculated one from the Alexandria database"}, "ground_state": {"method": "r²SCAN", "program": "our DFT code", "energy_above_hull_meV_per_atom": 130, "magnetic_order": "none"}, "run_times": {"this_property": ["Our DFT code, r²SCAN single point with Bader charges (12 atoms, 336 k-points): 19 s on 16 vCPUs (Intel Xeon)."]}}